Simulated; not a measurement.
{"formula": "PdCd", "space_group": "P4/mmm", "property": "Seebeck coefficient against doping and temperature", "of": {"carriers": "electrons"}, "method": {"name": "Boltzmann equation at a constant relaxation time, on HSE06's bands with spin–orbit coupling, as our own script fitted them to its levels and r²SCAN's", "program": "The DFT code and BoltzTraP2 26.3.1", "known_error": "In our tests on five undoped semimetals at 300 K, it had the wrong sign in two, and missed the measured coefficients by 8 to 79 μV/K, while it gave another, Fe₂VAl, a false gap of about 1 eV. In later tests with the DFT code on ScAs and WSi₂, whose bands overlap by over 1 eV, it had the right signs, and missed their small coefficients by up to 7 μV/K. Our only test on a doped crystal whose bands overlap by over 0.1 eV in r²SCAN was Cu₃SbSe₄, which is really a semiconductor, and there it missed measured coefficients by up to 370 μV/K."}, "notes": ["Each mass is that of one parabolic band with as many electrons and the same conductivity or Seebeck coefficient. Those are of the electrons alone, and count the undoped crystal's own among them. The Seebeck mass is null where no such band was found.", "The values without an axis are for grains of all orientations side by side.", "While one sign of carrier conducts, the coefficient depends on how the relaxation time changes with energy, and not on its length. The second set of values has scattering in proportion to the density of states, which in doped crystals missed measurements by more, nearly always falling short, and sometimes had the wrong sign. Among undoped semimetals it had the measured sign in CoSi, NbP, NbAs, TaAs and ScAs, but on r²SCAN's bands not in Fe₂VAl.", "Doping only moves the Fermi level in the static crystal's bands, which is crude at 10²¹ per cm³. Phonon drag and polarons are left out, and whether the crystal can be so doped or so heated isn't calculated."], "caution": "Some of these results are doubtful; see the notes after them.", "values": {"seebeck_coefficient_microvolt_per_K": null}, "structure": {"cell": {"a": 3.031, "c": 3.679}, "sites": [["Pd", "1a", 0, 0, 0], ["Cd", "1d", 0.5, 0.5, 0.5]], "relaxed_in": "r²SCAN", "starting_structure": "a measured one from the Crystallography Open Database"}, "ground_state": {"method": "r²SCAN", "program": "dft", "energy_above_hull_meV_per_atom": 0, "magnetic_order": "none"}, "notes_on_the_results": {"notes": ["The fit to HSE06's levels misses by more than our check allows. The interpolation misses further points by about 34 meV and puts a band edge 142 meV beyond every calculated level, which is more than our check allows. So the figures are only a guide, and aren't counted as this crystal's values.", "The bands are r²SCAN's, corrected by a fit to HSE06's own levels at 64 k-points. Near the edges the fit misses a point that is left out of it by about 52 meV, on average.", "The bands have an overlap of 7.12 eV, against an overlap of 5.94 eV in r²SCAN with spin–orbit coupling. A narrow gap or an overlap can change much with the method, and these results with it.", "Within 0.3 eV of their bottom, the conduction bands have minima at Z (one valley). Valleys with a barrier of under 15 meV between them count as one.", "BoltzTraP2 interpolated the bands from 646 k-points that symmetry leaves distinct, and misses further points in and around the overlap by about 34 meV.", "If the real crystal has a gap, even HSE06 may leave it too narrow or closed, since the structure was relaxed without one, which can move the bonds that set it.", "The undoped crystal's own electrons and holes change the coefficient by 10 μV/K or more up to 10²¹ per cm³ at 300 K, up to 10²¹ at 600 K and up to 10²¹ at 900 K, and the second set's often at heavier doping and lower temperature too. Those values hang on the overlap, and on giving electrons and holes the same relaxation time.", "The undoped values hang on the overlap, and the coefficient above all on the assumption that electrons and holes have the same relaxation time. At 300, 600 and 900 K the two sets disagree even in its sign, so the bands alone don't settle it.", "The highest power factor is sought among the dopings of 10¹⁷ to 10²¹ per cm³ that give the coefficient the carriers' own sign, and leave the Fermi level within 0.5 eV of the overlap. At 600 and 900 K it is still rising at one of those limits. At 300, 600 and 900 K its coefficient is under 100 μV/K in size, so the carriers' own conduction of heat would leave a poor thermoelectric."]}, "run_times": {"this_property": ["r²SCAN+SOC single point with band energies, 6 runs (2 atoms, 1,536 k-points): from 15 s (bands at 32 k-points) to 30 s (bands at 112 k-points) on 4 vCPUs (Intel Xeon), summing to 2.4 min.", "Gaussian-process model of a hybrid's correction to the bands, 4 runs: 1 s each on 4 vCPUs (AMD EPYC), summing to 4 s.", "HSE06+SOC single point with band energies, 2 runs (2 atoms, 216 k-points, light settings): 12 s (bands at 4 k-points) and 24 s (bands at 28 k-points) on 16 vCPUs (AMD EPYC).", "BoltzTraP2, band interpolation and Boltzmann transport (2 atoms, 8 bands, 646 irreducible k-points): 15 s on 4 vCPUs (AMD EPYC).", "BoltzTraP2, band interpolation and search for valleys (2 atoms, 8 bands, 646 irreducible k-points): 8 s on 4 vCPUs (AMD EPYC).", "Together these used 21 vCPU-minutes."]}}